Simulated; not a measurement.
{"formula": "Ca2ZnSb2", "space_group": "P2_1/c", "property": "Bader charges", "method": {"name": "r²SCAN+rVV10, with Bader's analysis of the density", "program": "our DFT code", "known_error": "In our tests on over 100 crystals, our DFT code's and VASP's mean charges of an element differed by 0.01 e in the median, and by about 0.3 e at most, in perchlorates, where our DFT code's match a calculation with all the electrons."}, "notes": ["Sites are numbered by element in the order of the structure's list, and are given only where an element's atoms differ by 0.05 e or more.", "A Bader charge is not an oxidation state: in a salt it's usually smaller, and in an alloy it also counts how the atoms share the space.", "Our own script averages the atoms' charges, and gives any maximum of the density on a bond between two like atoms of a non-metal or metalloid to those atoms.", "The values leave out spin–orbit coupling.", "The remaining notes are on the crystal's structure and ground state.", "Without spin–orbit coupling, a narrow gap in r²SCAN+rVV10 of a compound of Sb, Te, Hg or Tl can be too wide as well as too narrow.", "With spin–orbit coupling a gap in r²SCAN+rVV10 is usually too narrow, so it needn't be nearer the real one than the gap without."], "caution": "The crystal's structure or ground state is in some doubt; see the notes after the results.", "structure": {"cell": {"a": 9.162, "b": 7.909, "c": 7.655, "beta": 90.67}, "sites": [["Ca", "4e", 0.0961, 0.2435, 0.4994], ["Ca", "4e", 0.3543, 0.7134, 0.9909], ["Zn", "4e", 0.3786, 0.0837, 0.8314], ["Sb", "4e", 0.1311, 0.5693, 0.2554], ["Sb", "4e", 0.374, 0.0952, 0.2191]], "relaxed_in": "r²SCAN+rVV10", "starting_structure": "a calculated one from the Alexandria database"}, "values": {"mean_charges_e": {"Ca": 1.41, "Zn": 0.12, "Sb": -1.47}, "charges_of_unlike_sites_e": {"Sb1": -1.66, "Sb2": -1.29}, "mean_basin_volumes_Å3": {"Ca": 15.2, "Zn": 17.9, "Sb": 45.2}}, "ground_state": {"method": "r²SCAN+rVV10", "program": "our DFT code", "energy_above_hull_meV_per_atom": 11, "magnetic_order": "none"}, "notes_on_the_results": {"notes": ["The remaining notes are on the crystal's structure and ground state.", "The crystal lies 11 meV per atom above another structure of this formula, one built by analogy with a form of Ca₂CdSb₂, in space group Pnma."]}, "run_times": {"this_property": ["Our DFT code, r²SCAN+rVV10 single point with Bader charges (20 atoms, 72 k-points): 14 s on 16 vCPUs (AMD EPYC)."]}}